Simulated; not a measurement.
{"formula": "HfTaMo14", "space_group": "Cmmm", "property": "Bader charges", "method": {"name": "r²SCAN, with Bader's analysis of the density", "program": "our DFT code", "known_error": "In our tests on over 100 crystals, our DFT code's and VASP's mean charges of an element differed by 0.01 e in the median, and by about 0.3 e at most, in perchlorates, where our DFT code's match a calculation with all the electrons."}, "notes": ["Sites are numbered by element in the order of the structure's list, and are given only where an element's atoms differ by 0.05 e or more.", "A Bader charge is not an oxidation state: in a salt it's usually smaller, and in an alloy it also counts how the atoms share the space.", "Our own script averages the atoms' charges, and gives any maximum of the density on a bond between two like atoms of a non-metal or metalloid to those atoms.", "Electrons between the atoms, as in an electride, count as an atom's unless the density has a maximum there.", "The values leave out spin–orbit coupling."], "values": {"mean_charges_e": {"Hf": 1.18, "Ta": 0.55, "Mo": -0.12}, "charges_of_unlike_sites_e": {"Mo1": 0.03, "Mo2": 0.01, "Mo3": -0.38, "Mo4": -0.01, "Mo5": -0.06, "Mo6": -0.19}, "mean_basin_volumes_Å3": {"Hf": 13.1, "Ta": 15.4, "Mo": 16.3}}, "structure": {"cell": {"a": 6.346, "b": 8.987, "c": 8.989}, "sites": [["Hf", "2a", 0, 0, 0], ["Ta", "2b", 0.5, 0, 0], ["Mo", "2c", 0.5, 0, 0.5], ["Mo", "2d", 0, 0, 0.5], ["Mo", "4e", 0.25, 0.25, 0], ["Mo", "4f", 0.25, 0.25, 0.5], ["Mo", "8n", 0, 0.2502, 0.2521], ["Mo", "8o", 0.2516, 0, 0.2581]], "relaxed_in": "r²SCAN", "starting_structure": "a calculated one from the Alexandria database"}, "ground_state": {"method": "r²SCAN", "program": "our DFT code", "energy_above_hull_meV_per_atom": 18, "magnetic_order": "none"}, "run_times": {"this_property": ["Our DFT code, r²SCAN single point with Bader charges (16 atoms, 864 k-points): 79 s on 16 vCPUs (Intel Xeon)."]}}